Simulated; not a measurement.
{"formula": "Mn5Ru6Ge", "space_group": "Cmmm", "property": "magnetic ground state among collinear orders", "method": {"name": "r²SCAN", "program": "dft", "known_error": "On metals of V to Ni other than oxides and halides in our tests, it told rightly whether a magnet has a net moment or is an antiferromagnet in 82 of 96, made strong magnets' net moments 14% too large on average, and gave moments to 13 of 22 that have no magnetic order. Its competing phases and elements may have used any of our builds. Put on one zero, their energies agreed within 0.13 meV per atom in nine of ten, but about one magnetic run in fifty ended in another state."}, "notes": ["The moments are spins alone, and a site's is that within a sphere whose radius is about 0.4 of its atom's shortest bond.", "A label such as Mn1 counts that element's sites, in the structure's order.", "The polarisation is averaged over about 0.1 eV.", "Moments that are too large can reverse the polarisation's sign, as they do in iron.", "In our tests r²SCAN made most magnetic metals' net moments too large, a few by over half. A weak moment can be several times too large, and even a large one may not be real.", "r²SCAN's large moments on Mn made several metals' volumes over 5% too large in our tests."], "caution": "Some of these results are doubtful; see the notes after them.", "values": {"magnetic_order": "ferromagnetic", "kind_of_order_is_decided_in_this_method": true, "net_moment_μB_per_formula_unit": 15.3, "magnetisation_T": 1.11, "site_moments_μB": {"Mn1": 3.25, "Mn2": 3.41, "Mn3": 3.44, "Ru1": -0.34, "Ru2": -0.23}, "spin_polarisation_at_fermi_level_percent": 65, "list_of_orders": [{"order": "parallel spins", "energy_meV_per_magnetic_atom": 0}, {"order": "spins opposed in all of the Mn3–Mn3 pairs at 2.97 Å, all of the Mn2–Mn2 pairs at 2.97 Å, none of the Mn2–Mn3 pairs at 2.99 Å and all of the Mn1–Mn2 pairs at 3.00 Å", "energy_meV_per_magnetic_atom": 27}, {"order": "spins opposed in all of the Mn3–Mn3 pairs at 2.97 Å, all of the Mn2–Mn2 pairs at 2.97 Å, none of the Mn2–Mn3 pairs at 2.99 Å and none of the Mn1–Mn2 pairs at 3.00 Å", "energy_meV_per_magnetic_atom": 34}]}, "structure": {"cell": {"a": 4.233, "b": 12.693, "c": 5.981}, "sites": [["Mn", "2a", 0, 0, 0], ["Mn", "4i", 0, 0.3323, 0], ["Mn", "4j", 0, 0.3318, 0.5], ["Ru", "4l", 0, 0.5, 0.2499], ["Ru", "8n", 0, 0.1657, 0.25], ["Ge", "2d", 0, 0, 0.5]], "relaxed_in": "r²SCAN", "starting_structure": "a calculated one from the Alexandria database"}, "ground_state": {"method": "r²SCAN", "program": "dft", "energy_above_hull_meV_per_atom": 4}, "notes_on_the_results": {"notes": ["By their coarse meshes of k-points, the list's energies can be several meV off.", "The opposed moments on Ru are too small to count in the order's name, and over 0.5 μB they would make it ferrimagnetic.", "This is the lowest state found from 29 collinear starts. The list's distances and energies, per Mn, are from rougher runs with fewer k-points, on the structure relaxed from parallel spins. With the two compared states relaxed and with the full k-points, the best other state lies 16.3 meV per Mn higher. The list leaves out further states, from +36 up.", "The best other state, which lay at +27 meV per Mn in the rougher runs, has relaxed into a structure that differs from the ground state's by a strain of up to 1.7% and shifts of up to 0.04 Å. A start with parallel spins that is relaxed from there reaches no clearly lower form."]}}